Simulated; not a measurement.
{"material": "amorphous SiO₂/largely crystalline HfO₂ with an oxide layer of Pm, at 10.9×10¹⁴ cations/cm²", "family": "thinner and thicker dipole layers between amorphous silica and largely crystalline hafnia", "design": {"dopant": "Pm", "codopant": null, "share": 50, "cations": 12}, "added_cations_1e14_per_cm2": {"Pm": 10.88}, "method": "Learned potentials made this structure. NEP89 quenched the two films, and PET-MAD relaxed them, and then, with every mass set to 25 u, melted the middle of the stack at 5000 K, held it at 3200 K for 4.5 ps, cooled it to 1400 K in 9 ps and then to 100 K, and relaxed it. r²SCAN in our DFT code at 500 eV (PAW, Γ point, dipole correction) then relaxed it for up to 12 steps, towards 0.12 eV/Å. Atoms tagged 0 stayed where the potentials put them, and those tagged 2 moved as one body. The undoped stacks' and crystalline oxides' values were calculated beforehand in our DFT code, with the same PAW files. A threshold shift is the vacuum step of a blank, which is the same stack with a layer of HfO₂, less this stack's. The learned potential is poor for open 4f shells, so it melted La in place of Pm, and only the DFT relaxation tells the two apart. There Pm is trivalent, with its 4f electrons held in the core, so their levels are left out of the gap. The blank's layer has as many cations as this one. What HSE06 adds to the blank is taken from a blank with eight. No cell was tested for whether bonds still join the silica to the hafnia.", "check_against_measurements": "At this dose the method failed its check. With La, Al and Y, mean shifts from the blank were 0.37 V off, where predicting no shift gives 0.29, though the three came out in the measured order. From the stack with no layer, which wasn't the check's zero, they were 0.20 V off. The measured values were interpolated or scaled from other doses, and the other elements and quantities are unchecked at this one. No measured shift was compared for Pm.", "limits": "There is no silicon channel, gate metal or fixed charge, and the layer was put at the interface by hand. The potentials have no explicit long-range electrostatics. PET-MAD's energies favour large dipoles more than r²SCAN's do, so it probably exaggerates differences between layers. The slab's free faces can set its gap. The melt's height is fixed by an assumed volume for each oxide, which the added thickness mostly repeats.", "note": "This is one small glass. Its step scatters from glass to glass by 0.6 to 1.2 V, depending on the layer, so only the mean of many is a prediction. A state's shares are as our DFT code divides it among the atoms, and another division would give other shares.", "caution": "Some of these results are doubtful; see the notes after them.", "zero_of_the_shifts": "The blank only adds HfO₂ to HfO₂, which should shift nothing, yet its vacuum step lies 0.41 ± 0.05 V from that of the stack with no layer, for an unknown cause. So the zero of these shifts is unsure by about that much, and those from the blank were mostly more negative than the measured ones.", "threshold_shift_of_all_cells_V": {"mean": -0.833, "standard_error": 0.078, "cells": 128, "mean_from_the_stack_with_no_layer": -0.423}, "r2SCAN": {"vacuum_step_hafnia_less_silica_eV": -1.627, "slab_gap_eV": 4.151, "highest_filled_state_shares": {"O": 0.94, "Si": 0.0, "Hf": 0.01, "Pm": 0.05}, "lowest_empty_state_shares": {"O": 0.41, "Si": 0.0, "Hf": 0.58, "Pm": 0.01}, "threshold_shift_V": -0.09, "largest_force_left_eV_per_angstrom": 0.086, "dopants": {"Pm": {"effective_coordination_number": 5.58, "oxygen_bond_angstrom": 2.367, "share_of_its_oxygens_on_Si": 0.37, "share_of_its_oxygens_on_Hf": 0.56}}, "Si_O_Si_bridges": 41, "oxygens_on_one_Si": 14, "O_O_bonds": 0}, "structure_from_the_learned_potentials": {"cell_angstrom": [10.5, 10.5, 31.0], "elements": "O O Si O O O O O O Si Si Si Si O O Si O Si O O O Si Si O O Si O O Si O O O O Si O Si Si O O Si O O O O O O O O Si O O O Si O O O O Si Si Si Si O Si Si O O O O O Si O O Hf O O Hf O Hf Hf O O O Hf Hf O O Hf O Hf O Hf O O O Hf O Hf O O O O O Hf O O O O O O O O O O O O O O O O Hf O O Hf Hf O O O Hf O O Hf Hf O O O Hf O O Hf Hf O Hf Hf Hf Pm O O O O O Pm O Pm O O Pm Pm Pm Pm O O O Pm Pm Pm O O Pm O Pm O O O O", "tags": "110010010100100011101110111010101001111001101001011001010110000100111010212121212121211122222212111112212222111211112111111211222211222212212122111111111111111111111111111111", "positions_angstrom": [[6.465, 1.733, 16.023], [6.224, 6.759, 13.918], [0.344, 5.976, 6.304], [9.718, 9.804, 5.493], [3.506, 10.39, 11.434], [4.152, 6.838, 7.991], [7.251, 0.693, 5.377], [6.152, 6.121, 11.264], [0.529, 8.757, 7.611], [5.583, 5.786, 12.779], [0.458, 9.596, 8.983], [3.5, 6.407, 6.564], [0.877, 4.966, 14.694], [6.832, 5.11, 6.854], [0.654, 3.058, 8.036], [5.507, 4.121, 6.722], [6.579, 10.409, 9.84], [9.79, 9.596, 11.606], [7.844, 5.7, 9.2], [6.113, 8.684, 7.997], [8.635, 0.215, 11.936], [5.309, 3.198, 9.785], [7.342, 5.199, 10.643], [4.323, 5.068, 6.107], [0.856, 10.212, 11.97], [2.214, 9.427, 11.293], [10.118, 2.428, 10.552], [5.189, 3.599, 8.23], [0.662, 2.101, 9.373], [5.562, 2.706, 5.85], [4.807, 1.606, 10.372], [8.28, 10.356, 7.58], [3.968, 5.976, 12.751], [6.818, 10.139, 8.263], [4.544, 0.043, 5.46], [3.191, 9.366, 15.151], [3.355, 2.347, 11.063], [9.826, 4.789, 14.257], [9.729, 9.332, 10.003], [5.759, 1.071, 6.014], [3.595, 9.379, 7.611], [6.757, 3.635, 10.385], [3.082, 2.268, 12.633], [9.48, 6.137, 7.234], [2.145, 2.089, 10.06], [8.721, 3.647, 7.584], [3.735, 7.748, 5.602], [1.784, 9.113, 9.787], [0.486, 8.895, 5.977], [7.626, 9.814, 14.178], [8.487, 5.115, 11.757], [1.92, 6.02, 6.782], [4.563, 8.34, 8.415], [5.907, 9.948, 12.144], [1.916, 9.595, 5.532], [4.056, 3.794, 10.634], [0.292, 7.362, 5.408], [2.819, 6.999, 13.189], [5.126, 10.196, 10.717], [8.717, 0.44, 6.109], [3.476, 9.358, 5.983], [0.119, 4.393, 5.825], [10.071, 3.192, 6.819], [7.224, 0.099, 12.822], [9.642, 1.796, 6.107], [0.574, 0.648, 8.607], [2.334, 8.008, 12.046], [4.567, 8.794, 9.978], [10.214, 8.378, 21.677], [8.234, 5.179, 7.721], [5.993, 4.282, 13.173], [5.866, 0.78, 7.61], [6.701, 5.889, 24.096], [9.176, 2.881, 20.758], [4.952, 7.003, 23.805], [5.088, 9.601, 21.469], [6.7, 4.516, 25.568], [4.958, 4.117, 21.472], [1.454, 3.226, 25.196], [4.6, 7.892, 20.463], [3.203, 4.516, 25.567], [6.708, 0.418, 21.931], [8.453, 8.476, 25.192], [10.286, 6.921, 20.269], [1.455, 9.731, 23.61], [7.709, 2.452, 18.551], [6.594, 6.964, 20.164], [6.632, 5.718, 21.913], [3.201, 5.889, 24.094], [3.202, 9.766, 25.568], [10.202, 0.643, 24.092], [10.202, 4.519, 25.569], [3.203, 2.076, 25.623], [6.703, 7.325, 25.621], [3.167, 6.513, 19.998], [1.454, 4.48, 23.613], [8.128, 0.593, 15.654], [8.366, 0.214, 19.888], [3.23, 0.057, 21.868], [3.76, 1.948, 17.897], [4.358, 4.349, 16.057], [8.451, 4.481, 23.614], [8.453, 3.225, 25.196], [8.351, 5.598, 19.799], [10.202, 2.077, 25.62], [3.202, 7.325, 25.619], [4.952, 1.754, 23.806], [10.202, 7.328, 25.62], [6.801, 3.211, 21.851], [1.767, 2.756, 19.404], [1.581, 9.542, 15.234], [8.451, 9.73, 23.608], [4.941, 0.084, 19.731], [10.257, 0.398, 21.93], [6.542, 7.523, 18.21], [1.717, 7.979, 20.231], [8.452, 7.005, 23.805], [3.274, 5.525, 21.817], [6.755, 8.404, 21.629], [8.348, 8.52, 17.702], [3.365, 2.82, 21.535], [5.066, 5.345, 19.784], [8.338, 4.519, 21.529], [6.702, 0.64, 24.096], [10.083, 5.594, 21.921], [1.689, 0.202, 19.72], [10.202, 9.769, 25.562], [1.454, 8.476, 25.192], [4.952, 9.727, 23.611], [1.454, 1.757, 23.806], [8.502, 9.514, 21.467], [1.338, 9.707, 21.425], [4.953, 4.478, 23.611], [6.703, 2.075, 25.622], [6.703, 9.766, 25.567], [4.953, 8.473, 25.195], [3.723, 8.834, 16.617], [8.452, 1.756, 23.805], [3.202, 0.64, 24.097], [3.345, 1.536, 19.918], [1.452, 7.005, 23.804], [7.226, 1.843, 20.402], [10.201, 5.891, 24.097], [4.953, 3.224, 25.194], [5.081, 0.055, 17.355], [6.911, 1.654, 13.158], [0.909, 5.718, 16.175], [1.574, 6.121, 13.731], [8.459, 8.115, 19.87], [1.257, 5.491, 19.741], [5.348, 6.579, 16.23], [1.667, 3.551, 14.847], [8.813, 2.918, 12.431], [7.0, 5.071, 16.674], [10.482, 3.236, 17.359], [2.226, 3.987, 17.409], [1.489, 7.838, 17.116], [1.232, 3.778, 21.393], [8.587, 6.864, 13.809], [8.646, 7.352, 16.132], [3.5, 7.955, 14.341], [3.161, 6.388, 17.961], [9.135, 5.094, 17.302], [4.934, 2.668, 14.284], [5.798, 3.476, 17.776], [9.583, 1.507, 14.462], [3.811, 0.323, 14.856], [10.168, 1.491, 18.786], [9.434, 10.292, 17.083], [1.321, 1.244, 14.141], [5.312, 2.628, 19.981], [10.136, 7.305, 18.253], [9.581, 8.286, 12.453], [7.018, 9.678, 16.735]]}, "structure_after_r2SCAN": {"cell_angstrom": [10.5, 10.5, 31.0], "elements": "O O Si O O O O O O Si Si Si Si O O Si O Si O O O Si Si O O Si O O Si O O O O Si O Si Si O O Si O O O O O O O O Si O O O Si O O O O Si Si Si Si O Si Si O O O O O Si O O Hf O O Hf O Hf Hf O O O Hf Hf O O Hf O Hf O Hf O O O Hf O Hf O O O O O Hf O O O O O O O O O O O O O O O O Hf O O Hf Hf O O O Hf O O Hf Hf O O O Hf O O Hf Hf O Hf Hf Hf Pm O O O O O Pm O Pm O O Pm Pm Pm Pm O O O Pm Pm Pm O O Pm O Pm O O O O", "tags": "110010010100100011101110111010101001111001101001011001010110000100111010212121212121211122222212111112212222111211112111111211222211222212212122111111111111111111111111111111", "positions_angstrom": [[6.531, 1.711, 15.689], [6.352, 6.718, 13.863], [0.344, 5.976, 6.304], [9.718, 9.804, 5.493], [3.58, 10.304, 11.467], [4.152, 6.838, 7.991], [7.251, 0.693, 5.377], [6.33, 6.127, 11.238], [0.529, 8.757, 7.611], [5.69, 5.767, 12.707], [0.458, 9.596, 8.983], [3.5, 6.407, 6.564], [1.092, 4.786, 14.472], [6.832, 5.11, 6.854], [0.654, 3.058, 8.036], [5.507, 4.121, 6.722], [6.595, 10.389, 9.843], [9.84, 9.514, 11.644], [7.917, 5.683, 9.209], [6.113, 8.684, 7.997], [8.704, 0.149, 11.957], [5.34, 3.167, 9.775], [7.441, 5.116, 10.63], [4.323, 5.068, 6.107], [0.918, 10.137, 11.989], [2.269, 9.385, 11.244], [10.168, 2.384, 10.559], [5.189, 3.599, 8.23], [0.69, 2.09, 9.362], [5.562, 2.706, 5.85], [4.828, 1.589, 10.35], [8.28, 10.356, 7.58], [4.101, 5.991, 12.562], [6.818, 10.139, 8.263], [4.544, 0.043, 5.46], [3.428, 9.315, 14.916], [3.39, 2.34, 11.008], [9.986, 4.666, 14.251], [9.778, 9.266, 10.034], [5.759, 1.071, 6.014], [3.595, 9.379, 7.611], [6.805, 3.594, 10.335], [3.116, 2.192, 12.569], [9.48, 6.137, 7.234], [2.189, 2.075, 10.002], [8.721, 3.647, 7.584], [3.735, 7.748, 5.602], [1.837, 9.182, 9.729], [0.486, 8.895, 5.977], [7.667, 10.044, 14.278], [8.596, 4.968, 11.735], [1.92, 6.02, 6.782], [4.563, 8.34, 8.415], [6.008, 9.813, 12.155], [1.916, 9.595, 5.532], [4.091, 3.792, 10.616], [0.292, 7.362, 5.408], [2.846, 6.872, 12.969], [5.187, 10.103, 10.755], [8.717, 0.44, 6.109], [3.476, 9.358, 5.983], [0.119, 4.393, 5.825], [10.071, 3.192, 6.819], [7.268, 0.102, 12.828], [9.642, 1.796, 6.107], [0.574, 0.648, 8.607], [2.344, 7.903, 11.866], [4.597, 8.733, 9.987], [10.712, 8.179, 21.216], [8.234, 5.179, 7.721], [6.056, 4.258, 13.076], [5.866, 0.78, 7.61], [7.207, 5.672, 23.607], [9.611, 2.667, 20.15], [5.458, 6.785, 23.316], [5.57, 9.449, 20.959], [7.205, 4.298, 25.08], [5.489, 3.9, 20.97], [1.959, 3.008, 24.708], [5.084, 7.701, 20.057], [3.708, 4.299, 25.078], [7.203, 0.251, 21.402], [8.958, 8.258, 24.703], [10.8, 6.745, 19.806], [1.96, 9.513, 23.121], [8.161, 1.996, 17.831], [7.083, 6.783, 19.721], [7.15, 5.498, 21.434], [3.706, 5.672, 23.605], [3.707, 9.548, 25.079], [10.708, 0.425, 23.603], [10.708, 4.301, 25.08], [3.708, 1.858, 25.134], [7.208, 7.108, 25.132], [3.686, 6.361, 19.528], [1.959, 4.262, 23.124], [8.42, 0.761, 15.741], [8.934, 0.009, 19.432], [3.712, -0.117, 21.401], [4.12, 1.874, 17.491], [4.658, 4.196, 15.847], [8.956, 4.263, 23.125], [8.958, 3.008, 24.707], [8.832, 5.378, 19.302], [10.708, 1.86, 25.132], [3.707, 7.107, 25.13], [5.458, 1.536, 23.317], [10.708, 7.111, 25.131], [7.32, 2.991, 21.322], [2.16, 2.573, 19.031], [1.858, 9.65, 15.168], [8.956, 9.512, 23.119], [5.318, -0.111, 19.212], [10.748, 0.199, 21.474], [6.98, 7.356, 17.808], [2.219, 7.796, 19.781], [8.957, 6.787, 23.316], [3.745, 5.32, 21.33], [7.228, 8.24, 21.169], [8.797, 8.463, 17.354], [3.878, 2.652, 21.055], [5.54, 5.148, 19.291], [8.848, 4.293, 21.021], [7.207, 0.422, 23.607], [10.599, 5.365, 21.425], [2.116, 0.03, 19.255], [10.707, 9.551, 25.073], [1.959, 8.258, 24.704], [5.457, 9.51, 23.122], [1.959, 1.539, 23.316], [8.996, 9.318, 21.005], [1.822, 9.523, 20.949], [5.459, 4.26, 23.122], [7.208, 1.858, 25.133], [7.208, 9.549, 25.078], [5.458, 8.256, 24.706], [4.081, 8.739, 16.318], [8.957, 1.539, 23.316], [3.707, 0.422, 23.608], [3.767, 1.365, 19.458], [1.957, 6.788, 23.315], [7.74, 1.612, 19.83], [10.707, 5.673, 23.608], [5.459, 3.007, 24.705], [5.36, 0.005, 16.856], [6.892, 1.679, 12.858], [1.303, 5.596, 15.895], [1.656, 5.852, 13.358], [8.935, 7.894, 19.463], [1.784, 5.318, 19.238], [5.662, 6.361, 16.086], [1.897, 3.387, 14.671], [8.859, 2.768, 12.354], [7.388, 4.916, 16.363], [10.839, 3.17, 17.076], [2.567, 3.878, 17.096], [1.936, 7.63, 16.69], [1.854, 3.758, 20.898], [8.702, 6.598, 13.623], [9.007, 7.278, 15.782], [3.346, 7.794, 14.232], [3.623, 6.262, 17.51], [9.537, 5.05, 16.897], [5.022, 2.597, 14.073], [6.207, 3.292, 17.335], [9.729, 1.584, 14.292], [4.156, 0.196, 14.561], [10.676, 1.362, 18.402], [9.92, 10.211, 16.771], [1.421, 1.158, 14.005], [5.836, 2.43, 19.476], [10.608, 7.181, 17.837], [9.624, 8.206, 12.491], [7.426, 9.809, 16.835]]}, "notes_on_the_results": {"known_limit": "Where our DFT code holds a lanthanide's 4f shell in the core, it uses pslibrary's PAW files with an added f projector. That projector was set by agreement with VASP, so a repeat in VASP isn't wholly independent. "}, "run_times": ["melt and quench of 2 cells with the learned potential PET-MAD, 64 runs (174 atoms): 4,081 to 6,000 s each on 4 vCPUs (AMD EPYC).", "r²SCAN relaxation in our DFT code, 128 runs (174 atoms): 169 to 997 s each on 16 vCPUs (AMD EPYC, Intel Xeon).", "HSE06 single point in our DFT code, 4 runs (174 atoms): 548 to 1,548 s each on 16 vCPUs (AMD EPYC, Intel Xeon)."]}